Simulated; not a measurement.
{"formula": "HoAlGe", "space_group": "Cmcm", "property": "relaxed structure and formation energy", "method": {"name": "r²SCAN", "program": "our DFT code", "known_error": "On compounds of trivalent lanthanides with 4f in the core in our tests, it missed measured volumes by 1.5% and five formation enthalpies by 0.1 eV per atom on average. Its competing phases and elements may have used one too. Put on one zero, their energies agreed within 0.13 meV per atom in nine of ten, but about one magnetic run in fifty ended in another state."}, "notes": ["A learned potential took the relaxation's first steps, and DFT finished it. No distortion of lower symmetry was looked for, except any that an order of spins or orbitals brings, so the crystal may be unstable against one.", "The hull is built from a list of measured and predicted phases of these elements, in the same method. Most of those were relaxed by a learned potential and then loosely by DFT, which in a few left the potential's cell as it was.", "The states at the Fermi level are averaged over about 0.1 eV.", "The formation energy is relative to hcp Ho (taken without spin, though weak 5d moments would lower it by about 20 meV per atom), fcc Al and diamond Ge.", "Ho is calculated as trivalent, with its 4f electrons held in the core, so their moment and levels are left out. Its PAW file is pslibrary's, regenerated with an added f projector that was set by agreement with VASP.", "Holding 4f in the core leaves false steps in formation energy from one lanthanide to the next. The energy above the hull mostly cancels these steps. A frozen 4f shell overstates the lanthanides' contraction. In our r²SCAN tests against measured cells, insulators' volumes were typically 2% too large with Pr or Nd and 1 to 2% too small with Dy to Tm, against 0.5% too large with Y, La or Lu."], "values": {"formation_energy_eV_per_atom": -0.727, "energy_above_hull_meV_per_atom": 0, "band_gap_eV": 0.0, "states_at_fermi_level_per_eV_per_atom": 0.25, "unenhanced_sommerfeld_coefficient_mJ_per_K2_per_mol_of_atoms": 0.59, "density_g_per_cm3": 7.37, "volume_Å3_per_atom": 19.86, "magnetic_order_without_4f_moments": "none", "dimensions_of_bonding": 3, "is_polar": false, "nearest_neighbours_Å": {"Al–Ge": 2.7, "Ho–Ge": 2.92}, "neighbours": {"Ho": "5 Ge (2 at 2.92, 2 at 2.98 and 1 at 3.07 Å), 6 Al (4 at 3.15 and 2 at 3.53 Å) and 4 Ho at 3.71 Å", "Al": "4 Ge at 2.70 Å, 2 Al at 2.86 Å and 4 Ho at 3.15 Å", "Ge": "4 Al at 2.70 Å and 5 Ho (2 at 2.92, 2 at 2.98 and 1 at 3.07 Å)"}, "shortest_distances_of_other_pairs_Å": {"Ge–Ge": 3.62}, "lowest_mixture_of_other_formulas": [{"formula": "Ho3Al2Ge4", "space_group": "C2/m", "share_of_atoms": 0.5, "formation_energy_eV_per_atom": -0.725, "structure_is_from": "Alexandria"}, {"formula": "Ho2AlGe2", "space_group": "Immm", "share_of_atoms": 0.278, "formation_energy_eV_per_atom": -0.816, "structure_is_by_analogy": true}, {"formula": "HoAl3", "space_group": "R-3m", "share_of_atoms": 0.222, "formation_energy_eV_per_atom": -0.468, "structure_is_from": "the Materials Project"}], "energy_above_that_mixture_meV_per_atom": -34}, "structure": {"cell": {"a": 4.021, "b": 10.376, "c": 5.712}, "sites": [["Ho", "4c", 0, 0.3106, 0.25], ["Al", "4a", 0, 0, 0], ["Ge", "4c", 0, 0.6068, 0.25]], "relaxed_in": "r²SCAN", "before_relaxation": {"source": "a calculated one from the Materials Project", "space_group": "Cmcm", "cell": {"a": 4.011, "b": 10.385, "c": 5.722}, "sites": [["Ho", "4c", 0, 0.3101, 0.25], ["Al", "4a", 0, 0, 0], ["Ge", "4c", 0, 0.606, 0.25]]}}, "notes_on_the_results": {"notes": ["Learned potentials relaxed some other structures of this formula and put them higher, and DFT didn't calculate them. The nearest is in space group I4_1md, and is estimated to lie about 60 meV per atom higher.", "The relaxed crystal is itself among the listed phases, one from the Materials Project, and the Materials Project or the COD lists a sample in its space group.", "No lower state came from starting with parallel spins.", "Its electrons could fill whole bands, but these overlap the next by at least 1.86 eV."]}, "run_times": {"relaxation_and_ground_state": ["The learned potential PET-OMat, first guess at the structure, which DFT may not use (6 atoms): 8 s on 4 vCPUs (Intel Xeon).", "Our DFT code, r²SCAN single point, 5 runs (6 atoms): from 7 s (300 k-points, light settings) to 23 s (768 k-points) on 4 vCPUs (AMD EPYC), summing to 66 s.", "Our DFT code, r²SCAN relaxation (6 atoms, 320 k-points, 6 steps): 16 s on 4 vCPUs (Intel Xeon).", "Our DFT code, r²SCAN single point with band energies (6 atoms, 384 k-points, bands at 330 k-points): 9 s on 16 vCPUs (AMD EPYC).", "Together these used 8.4 vCPU-minutes."]}}